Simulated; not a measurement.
{"property": "migration barrier, by several methods", "host": "ZnTe", "host_structure": "zinc-blende", "defect": "interstitial P", "charge": 1, "unpaired_electrons": 0, "definition": "The highest point of the lowest path that was found on which the guest can travel without end in at least one direction, counted from the defect's lowest form (a form is a relaxed local minimum), at a fixed charge and spin. As for diffusion in equilibrium, the path needn't pass through that form, though a guest that starts there has to get out of it first. The guest may take a host atom's site while that atom stays beside it (within 3.3 Å for the lowest form, unless the path has a lower one, and about 4.7 Å on the way, or 0.3 Å more in the larger cell). It leaves out the energy to form the defect, and any trapping at others. That path is r²SCAN's, for travel in all three dimensions. A rough first look in r²SCAN tried the charges +3, +1, 0 and −1. This one was taken as the lowest of those over part of the gap. It needn't be the stable one at a given Fermi level.", "in_every_method": "The structures are r²SCAN's, in fixed supercells on the host's r²SCAN lattice, and the other methods' values are at those. A method shares the doubts of those that it builds on. There is no zero-point, thermal or spin–orbit term, and the two functionals have no added dispersion term. The values are for supercells with no spin polarisation, and a state with opposite moments on two parts of the defect can be lower. A charged cell has a uniform background, and no correction, which would nearly cancel in a barrier.", "check_against_measurements": "Only the two functionals were set against measurements of anything like this defect. The search can miss a lower form or path, which no later method would mend, and a measured barrier can include trapping or be along a harder direction.", "methods": [{"method": "r²SCAN", "program": "dft", "how": "Plane-wave PAW DFT, on the host's r²SCAN lattice, with the supercell fixed and all atoms free. Forms were relaxed from many starts and joined by climbing-image elastic bands, in r²SCAN at 420 eV, in 64 sites with 2×2×2 k-points. The search then went on from its low forms and hops in 128 sites with one mean-value k-point. In all it took 170 relaxations and 96 bands in r²SCAN. r²SCAN's barrier is from single points on the deciding structures, at 520 eV with 2×2×2 k-points. Those runs were made earlier, and aren't among the times below.", "known_error": "It missed 10 loosely measured barriers of interstitials, most in nitrides, by 0.43 eV on average (at worst 1.15 too low).", "barrier_eV": 0.79}, {"method": "HSE06", "program": "dft", "how": "r²SCAN's value, plus the change from r²SCAN to HSE06 in self-consistent single points, in 64 sites at 520 eV with 2×2×2 k-points.", "known_error": "With its own structures it did about as well as r²SCAN on those.", "barrier_eV": 0.87}, {"method": "RPA+ on r²SCAN's orbitals", "program": "dft", "how": "r²SCAN's value, plus the change from r²SCAN to exact exchange with random-phase correlation and a local short-range correction, evaluated once on r²SCAN's orbitals. That is for the whole cell of 64 sites at 500 eV, without the cores' correlation, at the one k-point (½, ½, 0).", "known_error": "It wasn't checked on this sort of defect, and was no nearer than r²SCAN to other guests' measured barriers. Another k-point moved its change by up to 0.24 eV in a test with a small gap, and by 0.03 or less in four others.", "doubts": ["Some of these results are doubtful; see the notes after them."], "barrier_eV": 0.82, "each_run_with_its_scf": ["45.3 minutes on 32 vCPUs, with 30 GiB", "49.7 minutes on 32 vCPUs, with 30 GiB"], "notes_on_the_results": {"doubts": ["r²SCAN's gap at that k-point is only 0.24 eV in one structure, and the RPA is unsure at small gaps."]}}, {"method": "RPA+ on HSE06's orbitals", "program": "dft", "how": "HSE06's value, plus the change from HSE06 to exact exchange with random-phase correlation and a local short-range correction, evaluated once on HSE06's orbitals. That is for the whole cell of 64 sites at 500 eV, without the cores' correlation, at the one k-point (½, ½, 0).", "known_error": "It wasn't checked on this sort of defect, and was no nearer than r²SCAN to other guests' measured barriers. Other k-points moved its change by up to 0.05 eV in five hops in Si and Ge.", "barrier_eV": 0.85, "each_run_with_its_scf": ["58.4 minutes on 32 vCPUs, with 38 GiB", "56.4 minutes on 32 vCPUs, with 38 GiB"]}, {"method": "CCSD(T) embedded in RPA+", "program": "dft", "how": "The value in RPA+ on HSE06's orbitals, plus the change when coupled cluster with singles, doubles and perturbative triples replaces it for a region around the defect, in the same cell and at the same k-point. It keeps about 8 to 11 virtual natural orbitals for each occupied one, with an MP2 correction for more. The rest of the crystal stays in RPA+.", "known_error": "It wasn't checked on this sort of defect, and was no nearer than r²SCAN to other guests' measured barriers. A larger region or more virtual orbitals moved it by up to 0.03 eV in five simple closed-shell hops.", "why_null": "It wasn't run, since a region of whole shells, with all the nearest neighbours of the atoms that change, would have over about 48 occupied orbitals, the limit that was set for these machines' memory.", "barrier_eV": null}], "structures": {"about": "r²SCAN's places in the smaller cell, in Å, of the atoms near the change, at the minimum and then at the saddle, where like atoms are paired by nearness. The saddle needn't lie beside the minimum, so the arrows needn't show a single hop, and an atom's periodic image may be nearer to the guest than the place that is shown.", "unit_cell_ang": [[6.114, 0.0, 0.0], [0.0, 6.114, 0.0], [0.0, 0.0, 6.114]], "supercell_ang": [[0.0, 0.0, 12.228], [12.228, 0.0, 0.0], [0.0, 12.228, 0.0]], "atoms": ["P 0.00 0.00 0.00 → -1.27 0.13 -0.94", "Zn -0.58 0.60 2.09 → -0.58 0.81 1.16", "Te -2.30 -0.84 -0.66 → -2.95 -1.55 -0.74", "Te -2.28 2.30 2.86 → -2.20 2.21 2.69", "Te 0.86 2.30 -0.65 → 1.01 2.41 -0.32", "Te 1.06 -1.02 3.19 → 0.82 -0.81 2.69", "Zn -3.71 -2.31 1.21 → -3.96 -2.57 1.47", "Zn -3.85 0.85 -2.01 → -3.89 0.82 -2.06", "Zn -0.66 -2.46 -2.05 → -0.58 -2.50 -2.06", "Zn 2.47 0.69 -2.05 → 2.41 0.78 -1.84"]}, "run_times": ["r²SCAN single point, in the DFT code, 2 runs (65 atoms): 52 to 54 s each on 16 vCPUs (AMD EPYC).", "HSE06 single point, in the DFT code, 2 runs (65 atoms): 268 to 270 s each on 16 vCPUs (AMD EPYC).", "RPA+ single point on r²SCAN's orbitals, in the DFT code, 2 runs (65 atoms): 2,719 to 2,985 s each on 32 vCPUs (AMD EPYC).", "RPA+ single point on HSE06's orbitals, in the DFT code, 2 runs (65 atoms): 3,384 to 3,505 s each on 32 vCPUs (AMD EPYC)."]}